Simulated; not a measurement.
{"formula": "V3Ir", "space_group": "Pm-3n", "property": "sound speeds, the Debye temperature, and rough estimates of the thermal conductivity", "method": {"name": "Christoffel's equation for sound, starting from the crystal as relaxed in r²SCAN", "program": "dft", "run_in": "r²SCAN", "by_quantity": ["Debye temperature, longitudinal speed of sound, transverse speed of sound: r²SCAN, from the elastic constants"], "in_general": "The elastic constants, from strained cells in the ground state's own method, give the speeds and the Debye temperature. Cahill's model gives the conductivity of a glass, and Slack's formula a rough one for the crystal, with no scattering calculated and the anharmonicity guessed from Poisson's ratio. In our test on 51 measured crystals, with r²SCAN's elastic constants, Slack's was typically off by a factor of 2.6, either way. The ground state's own program gives the stresses. Our own scripts fit the elastic constants to them, and apply the published formulas."}, "values": {"longitudinal_sound_speed_of_a_polycrystal_in_km/s": 6.4, "shear_sound_speed_of_a_polycrystal_in_km/s": 3.55, "Debye_mean_of_the_sound_speeds_in_km/s": 3.94, "highest_sound_speed_in_any_direction_in_km/s": 6.78, "lowest_sound_speed_in_any_direction_in_km/s": 3.26, "acoustic_impedance_of_a_polycrystal_in_MRayl": 68.2, "Debye_temperature_from_the_elastic_constants_in_K": 493, "least_lattice_thermal_conductivity_at_300_K_by_Cahill's_model_in_W/(m_K)": 1.12, "lattice_thermal_conductivity_at_300_K_by_Slack's_formula_in_W/(m_K)": null}, "structure": {"cell": {"a": 4.756}, "sites": [["V", "6c", 0.25, 0, 0.5], ["Ir", "2a", 0, 0, 0]], "relaxed_in": "r²SCAN", "starting_structure": "a measured one from the Crystallography Open Database"}, "notes_on_the_results": {"notes": ["Sound, from the elastic constants by the DFT code's r²SCAN: in a polycrystal 6.40 km/s lengthwise and 3.55 in shear, from a bulk modulus of 257 GPa, a shear modulus of 134 GPa and a density of 10.65 g/cm³. Its acoustic impedance is 68.2 MRayl.", "The three waves' speeds in km/s are 6.78, 3.26 and 3.26 along a. Over all directions they range from 3.26 to 6.78.", "Debye temperature: 493 K, from a mean speed of 3.94 km/s, which is over the single crystal's directions and weights the slowest waves most.", "Cahill's model gives 1.12 W/(m K) at 300 K for the conductivity that its lattice would have as a glass, which is roughly the least that it could have.", "In r²SCAN it is a metal, whose electrons carry and scatter heat, so Slack's estimate is left out."]}, "run_times": {"this_calculation": ["r²SCAN relaxation in a fixed cell for the elastic constants, 2 runs (8 atoms, 14×14×14 k-mesh): 35 s (3 steps) and 47 s (4 steps) on 16 vCPUs (AMD EPYC)."]}}